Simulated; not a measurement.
{"formula": "Ba6Sb2AsBr3", "space_group": "C2/m", "property": "orbital make-up of the electronic states", "method": {"name": "r²SCAN+rVV10, with Löwdin's projections of the states", "program": "our DFT code", "known_error": "In our tests on 61 crystals, our DFT code and VASP agreed within 0.05 eV on a centre and 1 point on a share nine times in ten, but another choice of orbitals often changes a share by 10 to 60% of itself, and typically moves a centre by 0.1 eV, or by 0.3 for an early metal's d and 0.7 for a metal's p."}, "notes": ["Our DFT code projects the states on free atoms' orbitals, made orthogonal by Löwdin's method, and our own script averages over energy, so counts and shares are approximate.", "A shell's centre is the mean energy of the middle 80% of its filled states, over all its element's atoms, and its marks are the means around their 10% and 90% points. Its count includes its share of the bonds, so a formally empty shell has one too.", "Energies are from the valence-band top, and states are counted down to −17 eV. A shell may have gaps between its marks, so its centre is a mean and needn't be a level. Weight in a distant band can pull a mark far out, and the centre too.", "The shares of the highest filled and the lowest empty state are means over any states that are degenerate with them. Those within 0.3 eV can differ, since a flatter band nearby can outweigh that state.", "The rest of the states lies in shells that aren't named, such as most elements' outer s, or in no orbital, as between the atoms. Most metals' empty p shells aren't projected on, so their neighbours' counts and shares take in part of that weight.", "The empty d shell of Ba is projected on for the shares, and not for the counts.", "The d shell of Ba is wide enough to take in part of the neighbours' states, so its weight in the filled states can be too high.", "These states are calculated without spin–orbit coupling, which would split Ba 5p, Br 4p and Sb 5p.", "The remaining notes are on the crystal's structure and ground state.", "Without spin–orbit coupling, a narrow gap in r²SCAN+rVV10 of a compound of Sb, Te, Hg or Tl can be too wide as well as too narrow."], "structure": {"cell": {"a": 8.526, "b": 14.767, "c": 8.222, "beta": 110.25}, "sites": [["Ba", "4i", 0.245, 0, 0.7716], ["Ba", "8j", 0.2377, 0.1607, 0.2308], ["Sb", "4g", 0, 0.3331, 0], ["As", "2a", 0, 0, 0], ["Br", "2d", 0, 0.5, 0.5], ["Br", "4h", 0, 0.1668, 0.5]], "relaxed_in": "r²SCAN+rVV10", "starting_structure": "a calculated one from the Alexandria database"}, "values": {"filled_shells": {"Ba 5p": {"electrons_per_atom": 6.0, "centre_eV": -13.21, "lower_mark_eV": -13.4, "upper_mark_eV": -13.1}, "Sb 5s": {"electrons_per_atom": 1.8, "centre_eV": -7.25, "lower_mark_eV": -7.8, "upper_mark_eV": -7.2}, "Sb 5p": {"electrons_per_atom": 5.0, "centre_eV": -0.42, "lower_mark_eV": -1.0, "upper_mark_eV": -0.1}, "As 4s": {"electrons_per_atom": 1.8, "centre_eV": -8.53, "lower_mark_eV": -9.6, "upper_mark_eV": -8.5}, "As 4p": {"electrons_per_atom": 5.0, "centre_eV": -0.59, "lower_mark_eV": -1.0, "upper_mark_eV": -0.2}, "Br 4p": {"electrons_per_atom": 5.8, "centre_eV": -4.32, "lower_mark_eV": -4.6, "upper_mark_eV": -4.2}}, "shares_within_0.3_eV_of_the_valence_band_top_percent": {"Sb 5p": 54, "Ba 5d": 28, "As 4p": 13, "Br 4p": 1, "the rest": 3}, "shares_within_0.3_eV_of_the_conduction_band_bottom_percent": {"Ba 5d": 94, "Sb 5p": 1, "Br 4p": 1, "As 4p": 1, "the rest": 4}, "shares_of_the_highest_filled_state_percent": {"Sb 5p": 68, "Ba 5d": 28, "Br 4p": 1, "As 4p": 1, "the rest": 3}, "shares_of_the_lowest_empty_state_percent": {"Ba 5d": 97, "the rest": 3}}, "ground_state": {"method": "r²SCAN+rVV10", "program": "our DFT code", "energy_above_hull_meV_per_atom": 23, "magnetic_order": "none"}, "notes_on_the_results": {"notes": ["The highest energy at which Ba 5p holds most of the states is −13.05 eV, and the next band begins 4.50 eV above that."]}, "run_times": {"this_property": ["Our DFT code, r²SCAN+rVV10 single point with density of states, 2 runs (12 atoms, 4×4×4 k-mesh, 8×8×8 k-mesh for the density of states): 26 to 87 s each on 16 vCPUs.", "Of these, the runs added for the analysis of the shells (methods run: r²SCAN+rVV10) used 6.9 vCPU-minutes.", "Of these, the runs added for the analysis of the band edges (methods run: r²SCAN+rVV10) used 23 vCPU-minutes.", "A calculation may also rest on runs that weren't added for it."]}}